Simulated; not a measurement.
{"formula": "Pd8Ga2Bi", "space_group": "C2/m", "property": "electric field gradients and quadrupole couplings", "method": {"name": "r²SCAN", "program": "our DFT code", "known_error": "In our tests on 74 crystals, 83 quadrupole couplings of various elements lay typically 10% from the measured ones, and within 25% four times in five, though small ones can be far off."}, "notes": ["The gradients are for atoms at rest. Vzz is the tensor's principal value of largest size. A coupling is the size of eQVzz/h, for the isotope's tabulated quadrupole moment Q (Stone, IAEA, INDC(NDS)-0833, 2021, and for Bi arXiv:2503.19488). A site's number counts its element's sites in the structure's order. The gradients are calculated with harder PAW data than usual, which can change the gradients at elements other than Bi by about a tenth.", "Spin–orbit coupling is left out, which can move the gradients at and beside Bi. In our tests it moved some heavy elements' by next to nothing, and Bi's in Bi₂Se₃ by over half."], "caution": "Some of these results are doubtful; see the notes after them.", "structure": {"cell": {"a": 14.389, "b": 3.993, "c": 6.454, "beta": 109.81}, "sites": [["Pd", "4i", 0.0992, 0, 0.4805], ["Pd", "4i", 0.178, 0, 0.9377], ["Pd", "4i", 0.3221, 0, 0.7292], ["Pd", "4i", 0.4647, 0, 0.2679], ["Ga", "4i", 0.2974, 0, 0.3225], ["Bi", "2a", 0, 0, 0]], "relaxed_in": "r²SCAN", "starting_structure": "a calculated one from the Alexandria database"}, "values": {"sites": {"Pd1": {"Vzz_1e21_V_per_m2": 2.38, "asymmetry": 0.45, "isotope": "105Pd", "quadrupole_coupling_size_MHz": 38.0, "highest_NQR_line_MHz": 11.0}, "Pd2": {"Vzz_1e21_V_per_m2": -1.96, "asymmetry": 0.83, "isotope": "105Pd", "quadrupole_coupling_size_MHz": 31.3, "highest_NQR_line_MHz": 8.5}, "Pd3": {"Vzz_1e21_V_per_m2": -5.54, "asymmetry": 0.25, "isotope": "105Pd", "quadrupole_coupling_size_MHz": 88.3, "highest_NQR_line_MHz": 26.2}, "Pd4": {"Vzz_1e21_V_per_m2": 5.07, "asymmetry": 0.52, "isotope": "105Pd", "quadrupole_coupling_size_MHz": 80.9, "highest_NQR_line_MHz": 23.1}, "Ga": {"Vzz_1e21_V_per_m2": 3.72, "asymmetry": 0.31, "isotope": "69Ga", "quadrupole_coupling_size_MHz": 15.4, "highest_NQR_line_MHz": 7.82}, "Bi": {"Vzz_1e21_V_per_m2": -31.0, "asymmetry": 0.3, "Vzz_axis": "at 29° to its shortest bond (to Pd)", "isotope": "209Bi", "quadrupole_coupling_size_MHz": 316, "highest_NQR_line_MHz": 52.3}}}, "ground_state": {"method": "r²SCAN", "program": "our DFT code", "energy_above_hull_meV_per_atom": 20, "magnetic_order": "none"}, "notes_on_the_results": {"notes": ["By Löwdin's projections, Bi's p orbital along the axis of Vzz holds 1.09 electrons, and the two across it 1.01 each on average. These counts move charge from anions to cations, so they compare only between sites with like neighbours, and to about 0.03 electron. In our tests an imbalance of under 0.2 electron followed the gradient poorly.", "The gradient at Pd1, Pd2, Pd3 and Pd4 is what is left of large parts that cancel. In our repeats of gradients over 0.3 × 10²¹ V/m² that passed our other checks, our DFT code's and VASP's sizes differed by over a quarter at 3 of 36 sites of Pd and 12 of 55 of Pt.", "At Pd1, Pd2, Pd3, Pd4 and Ga, a coarser mesh of k-points may change the gradient by up to a quarter, or by 0.04 × 10²¹ V/m² where it is small.", "Where the asymmetry is near 1, Vzz's sign and axis say little."]}, "run_times": {"this_property": ["Our DFT code, r²SCAN single point with electric field gradients, 2 runs (11 atoms, 800 eV cutoff): 34 s (540 k-points) and 73 s (1,250 k-points) on 16 vCPUs (AMD EPYC).", "Our DFT code, r²SCAN single point (11 atoms, 540 k-points): 21 s on 16 vCPUs (AMD EPYC).", "Together these used 34 vCPU-minutes."]}}